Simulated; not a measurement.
{"subject": "Segregation of Cl in place of Al to the coincidence interface of Al3Sc(111) with Ru(0001)", "series": ["Guests in place of Al at the coincidence interface of Al3Sc(111) with Ru(0001), in which the guest changes", "Cl in place of Al at the interfaces of Al3Sc (L12), in which the other material or the faces that meet changes"], "method": "Plane-wave PAW r²SCAN in our DFT code, at a cutoff of 450 eV, with no spin–orbit coupling, zero-point energy or entropy. The periodic cell has 124 sites and one guest for every 0.87 nm² of the interface, 10.0 Å from its images. Its size is fixed, and its second interface, whose atoms are held, is 14.1 Å away across the Al3Sc. The learned potential PET-MAD proposed forms at the interface from 48 starts. r²SCAN relaxed 5 of those forms, mostly the likeliest to be lowest. The perfect crystal, in a cell of 108 sites, was searched likewise. Throughout, the perfect crystal included, the guest replaces one Al atom. It may prefer another sort of site, which isn't compared here. A guest beside a vacancy wasn't tried, and a large one may lie lower there. Nor was it tried on the sites of the Ru or inside that, where it may lie lower. Relaxations ran to 0.015 eV/Å, looser than the program's default, on 4 k-points with a Gaussian smearing of 0.25 eV. Each energy is a single point on 27 k-points, at a smearing of 0.15 eV, with a search for lower electronic states, extrapolated to no smearing. In those the program solves a few k-points and interpolates to the rest, which isn't its default, and the search's trials take a coarser mesh. The other cells' meshes are about as dense. The other methods are such single points on r²SCAN's lowest structures, scaled to their own volume of Al3Sc: PBEsol (390 eV, lengths × 0.9961) and RPBE (390 eV, lengths × 1.0128). Neighbours are an element's atoms up to 1.25 times as far as its nearest. A Bader charge is left out where the program warned that the basins are ill-defined. A segregation energy is a form's energy less that of the guest's lowest form in the perfect crystal, so a negative one means that the interface binds it. Whether the guest would dissolve or precipitate isn't tested.", "known_errors": "In our tests on 6 cases at interfaces, twice the area moved the lowest segregation energy by 0.04 eV on average (8% of the mean size, and at most 0.11 eV), and the change in the work of separation by 0.07 eV on average (8% of the mean size, and at most 0.18 eV). Harder searches on other potentials found a form over 0.05 eV lower, in the bulk or at the interface, in none of 20 random cases, and on the faces in 4 of 20. None of those tests had a compound wire or SiO2. ", "lab_check": "Too few measurements could be compared to pass or fail our segregation energies at interfaces. Against the only one, a loosely measured enthalpy at Al's interface with Al₂O₃, r²SCAN bound the guest too weakly, by 57% of the measured size.", "clean_interface": {"method": "r²SCAN", "surface_cells_of_wire_and_partner": [3, 13], "angle_between_their_shortest_lattice_vectors_deg": 16.1, "wire_strain_percent": 0, "partner_principal_strains_percent": [2.7, 2.7], "wire_thickness_A": 14.1, "partner_thickness_A": 8.5, "wire_atoms_in_a_full_layer": 12, "wire_atoms_added_at_the_interface": 0, "wires_outer_layers": [{"atoms": 12, "spacing_from_the_partners_first_layer_A": 2.17}], "pairs_across_the_interface": {"Al-Ru": {"shortest_A": 2.42, "within_3.2_A": {"pairs_per_nm2": 31.1, "mean_A": 2.71}}, "Sc-Ru": {"shortest_A": 2.45, "within_3.79_A": {"pairs_per_nm2": 15.0, "mean_A": 3.11}}}, "work_of_separation_J_m2": 3.97, "work_of_parting_one_layer_within_the_wire_J_m2": 2.54, "found_by": "learned potentials' searches over translations and the number of the wire's formula units, with the lowest forms relaxed in r²SCAN. The orientation and termination were chosen, and the interface was kept sharp."}, "doubts": ["Some of these results are doubtful; see the notes after them."], "in_the_perfect_crystal": [{"form": "in place of Al", "r²SCAN": {"site_without_the_guest": {"neighbours": "4 Sc at a mean 2.89 Å and 8 Al at a mean 2.89 Å", "Voronoi_volume_A3": 17.1}, "guest_off_that_site_A": 0.39, "guest_to_neighbours_A": {"Al": [2.73, 2.76, 2.86, 2.89, 3.19, 3.21, 3.28, 3.3], "Sc": [2.74, 2.83, 2.89, 3.0]}, "guest_Voronoi_volume_A3": 18.1, "largest_move_of_the_host_A": 0.17, "guest_Bader_charge_e": -1.0}}], "at_the_interface": [{"form": "in place of Al, 1.4 Å from the plane", "such_places_per_nm2": 3.46, "r²SCAN": {"site_without_the_guest": {"neighbours": "3 Ru at a mean 2.69 Å, 6 Al at a mean 2.95 Å and 3 Sc at a mean 2.89 Å", "Voronoi_volume_A3": 16.4}, "guest_off_that_site_A": 0.91, "guest_to_neighbours_A": {"Ru": [2.54], "Sc": [2.61, 2.73, 2.77], "Al": [2.86, 2.87, 3.02, 3.04, 3.14, 3.24]}, "guest_Voronoi_volume_A3": 17.6, "largest_move_of_the_host_A": 0.87, "guest_Bader_charge_e": -0.91, "segregation_energy_eV": -1.09}}, {"form": "in place of Al, 1.4 Å from the plane", "such_places_per_nm2": 3.46, "r²SCAN": {"site_without_the_guest": {"neighbours": "3 Ru at a mean 2.71 Å, 6 Al at a mean 2.90 Å and 3 Sc at a mean 2.96 Å", "Voronoi_volume_A3": 16.5}, "guest_off_that_site_A": 0.87, "guest_to_neighbours_A": {"Ru": [2.49], "Sc": [2.59, 2.66, 2.73], "Al": [2.93, 2.97, 3.06, 3.09, 3.12, 3.17]}, "guest_Voronoi_volume_A3": 17.4, "largest_move_of_the_host_A": 0.87, "guest_Bader_charge_e": -0.89, "segregation_energy_eV": -0.98}}, {"form": "in place of Al, 3.3 Å from the plane", "such_places_per_nm2": 3.46, "r²SCAN": {"site_without_the_guest": {"neighbours": "8 Al at a mean 2.91 Å and 4 Sc at a mean 2.89 Å", "Voronoi_volume_A3": 17.3}, "guest_off_that_site_A": 0.77, "guest_to_neighbours_A": {"Sc": [2.56, 2.72, 2.78, 2.92], "Al": [2.69, 2.71, 3.07, 3.3, 3.32, 3.36]}, "guest_Voronoi_volume_A3": 18.3, "largest_move_of_the_host_A": 0.88, "guest_Bader_charge_e": -1.02, "segregation_energy_eV": -0.76}}, {"form": "in place of Al, 3.5 Å from the plane (the roomiest site)", "such_places_per_nm2": 3.46, "r²SCAN": {"site_without_the_guest": {"neighbours": "8 Al at a mean 2.92 Å and 4 Sc at a mean 2.90 Å", "Voronoi_volume_A3": 17.5}, "guest_off_that_site_A": 0.41, "guest_to_neighbours_A": {"Sc": [2.63, 2.8, 2.88, 2.91], "Al": [2.76, 2.83, 3.02, 3.09, 3.3, 3.31, 3.32, 3.36, 3.44]}, "guest_Voronoi_volume_A3": 18.6, "largest_move_of_the_host_A": 0.44, "segregation_energy_eV": -0.69}}, {"form": "in place of Al, 3.5 Å from the plane", "such_places_per_nm2": 3.46, "r²SCAN": {"site_without_the_guest": {"neighbours": "4 Sc at a mean 2.86 Å and 8 Al at a mean 2.92 Å", "Voronoi_volume_A3": 17.1}, "guest_off_that_site_A": 0.37, "guest_to_neighbours_A": {"Sc": [2.69, 2.72, 2.76, 2.76], "Al": [2.81, 2.85, 2.93, 2.95, 3.2, 3.26, 3.29, 3.35]}, "guest_Voronoi_volume_A3": 17.7, "largest_move_of_the_host_A": 0.25, "guest_Bader_charge_e": -1.0, "segregation_energy_eV": -0.52}}], "lowest_form": {"segregation_energy_eV": {"r²SCAN": -1.09, "PBEsol": -0.9, "RPBE": -0.79}, "agreement": "The methods agree on the sign. In r²SCAN, PBEsol and RPBE the interface binds the guest. They span 0.30 eV, or 28% of the largest.", "second_code": "On the same structures and the relaxations' k-points, VASP's r²SCAN differs from our DFT code's by +0.007 eV, or 0.6% of the value."}, "cohesion": {"method": "The cell is parted between its two materials by 13 Å of vacuum, with a dipole correction, and relaxed. The change in the work of separation is the guest's energy on the faces less that in its lowest form at the interface (Rice and Wang's measure), so a positive one strengthens it and a negative one embrittles it. This is ideal brittle parting, with no plasticity, and it matters only as far as the guest gathers there. r²SCAN relaxed 2 of the potential's forms on the faces. The two materials stay joined at the cell's second interface.", "lab_check": "This sort missed its lab check, of the sign of a guest's effect on adhesion. With the guest in the lowest form that counted on either face, r²SCAN (in some cases r²SCAN+rVV10) had the right sign in 12 of 13 cases where it lowers a measured adhesion, and in 6 of 11 where it raises one (3 of 11 before we found values on oxides' faces unsound, and stopped counting them). With the guest kept on the wire's face those were 9 of 13 and 9 of 11. Most of the measurements are loose, and a bare face can be far more reactive than a real one.", "doubts": ["Some of these results are doubtful; see the notes after them."], "with_the_guest_on_the_face_of_the_wire": {"form": "1.7 Å beyond the outermost plane of the face of Al3Sc, with one Al site left empty 2.6 Å away", "r²SCAN": {"site_without_the_guest": {"neighbours": "6 Al at a mean 2.91 Å and 3 Sc at a mean 2.94 Å"}, "guest_off_that_site_A": 2.63, "guest_to_neighbours_A": {"Al": [2.34], "Sc": [2.47]}, "largest_move_of_the_host_A": 0.24, "guest_Bader_charge_e": -0.84, "change_in_work_function_eV": -0.07, "segregation_energy_eV": -3.36}, "change_in_work_of_separation_eV_per_guest": {"r²SCAN": -2.27, "PBEsol": -1.92, "RPBE": -2.24}, "at_this_coverage": {"r²SCAN": {"J_m2": -0.42, "percent_of_the_clean_work": -10.6}}, "agreement": "The methods agree on the sign. In r²SCAN, PBEsol and RPBE it lowers the work of separation of the interface. They span 0.35 eV, or 15% of the largest."}, "with_the_guest_on_the_face_of_the_other_material": {"form": "1.9 Å beyond the outermost plane of the face of Ru, with one Al site left empty on the other face", "r²SCAN": {"site_without_the_guest": {"neighbours": "6 Al at a mean 2.91 Å and 3 Sc at a mean 2.94 Å"}, "guest_to_neighbours_A": {"Ru": [2.47, 2.48, 2.48]}, "largest_move_of_the_host_A": 0.22, "guest_Bader_charge_e": -0.5, "change_in_work_function_eV": 0.0, "segregation_energy_eV": -3.03}, "change_in_work_of_separation_eV_per_guest": {"r²SCAN": -1.94, "PBEsol": -1.76, "RPBE": -1.81}, "at_this_coverage": {"r²SCAN": {"J_m2": -0.36, "percent_of_the_clean_work": -9.0}}, "agreement": "The methods agree on the sign. In r²SCAN, PBEsol and RPBE it lowers the work of this parting, which isn't the easiest. They span 0.18 eV, or 9% of the largest."}, "notes_on_the_results": {"doubts": ["The clean Al3Sc parts more easily within itself, so this isn't where the joint would break, and its own atoms may also gain by staying on the other face."]}}, "structure": {"about": "The lowest form at the interface, relaxed in r²SCAN, in Å, from the guest outwards. The interface is normal to z.", "cell": [[8.669, 5.005, 0.0], [-8.669, 5.005, 0.0], [0.0, 0.0, 22.54]], "atoms": "Cl 0.00 0.00 0.00; Ru -0.10 -0.15 2.53; Sc -2.60 -0.11 0.20; Sc 0.01 1.85 -2.01; Sc 2.75 0.21 0.24; Al -1.49 -0.65 -2.35; Al 1.59 -0.64 -2.30; Al -1.29 -2.69 0.45; Al 1.66 -2.51 0.43; Al 1.41 2.76 0.48; Al -1.75 2.70 0.39; Ru 1.91 1.70 2.59; Ru -0.66 2.56 2.54; Ru 2.54 -1.03 2.49; Al 0.05 -3.11 -2.07; Ru -2.79 0.73 2.52; Ru 0.48 -2.87 2.51; Ru -2.21 -2.01 2.55; Al -2.87 1.83 -2.04; Al 2.92 1.89 -2.07; Sc -2.84 -3.14 -2.07; Sc 0.06 -1.41 -4.50; Sc 2.92 -3.16 -2.09; Ru 0.33 1.33 4.60; Al -4.30 -0.66 -2.08; Al -1.38 1.12 -4.49; Al 1.49 1.12 -4.49; Al -4.17 -2.48 0.43; Ru 1.01 -1.34 4.57; Al 4.38 -0.65 -2.07; Ru -1.68 -0.53 4.59; Al 4.26 -2.50 0.40; Sc 0.01 -4.98 0.19; Ru 4.52 1.00 2.50; Al -2.86 -1.44 -4.52; Ru 3.01 0.55 4.62; Ru -4.79 -1.25 2.49; Al 2.96 -1.42 -4.51; Ru -2.31 2.17 4.60; Al -5.69 0.00 0.40; Ru -1.04 -3.23 4.59; Al 5.70 0.07 0.41; Al 0.04 3.59 -4.46; Ru 5.29 -1.64 2.47; Al -1.40 -3.91 -4.45; Ru 2.33 3.27 4.60; Al 1.50 -3.91 -4.46; Ru -0.34 4.09 4.57; Ru -5.45 1.39 2.52; Al -4.27 1.09 -4.45; Ru 3.70 -2.09 4.60; Ru 1.66 -4.03 4.58; Ru -4.33 0.21 4.61; Al 4.37 1.09 -4.45; Ru -3.72 -2.49 4.61; Ru -0.09 -0.24 6.67; Al 0.07 0.36 -6.84; Ru 1.87 1.70 6.67; Ru -0.79 2.49 6.66; Ru 2.57 -0.98 6.67; Ru -2.79 0.59 6.65; Ru 0.57 -2.90 6.63; Ru 5.66 -0.14 4.59; Ru -2.14 -2.09 6.66; Al -1.40 -2.16 -6.84; Al 1.52 -2.15 -6.85; Sc -5.74 -1.40 -4.45; Sc -2.83 0.36 -6.85; Sc 5.83 -1.41 -4.45; Sc 2.96 0.35 -6.86; Al -7.18 -0.65 -2.09; Al -1.37 2.85 -6.82; Al 7.22 -0.66 -2.10; Al 1.51 2.85 -6.83; Ru 7.21 0.31 2.47; Ru -7.38 -0.55 2.49; Ru 4.53 0.97 6.68; Sc 0.06 -4.65 -6.82; Ru -4.83 -1.36 6.67; Al -4.28 -2.15 -6.84; Al 4.41 -2.15 -6.84; Ru 5.23 -1.69 6.67; Ru -5.44 1.34 6.66; Ru 0.27 1.27 8.74; Al -5.72 0.36 -6.81; Ru -1.66 -0.58 8.74; Ru 1.10 -1.50 8.78; Al 5.84 0.35 -6.82; Ru -2.38 2.09 8.74; Al -1.40 -0.41 -9.18; Ru -0.96 -3.21 8.68; Ru 2.99 0.54 8.81; Al 1.53 -0.40 -9.21; Sc 0.09 2.07 -9.20; Ru -0.46 4.01 8.68; Ru 2.16 3.20 8.78; Al 0.06 -2.92 -9.19; Ru 3.72 -2.17 8.74; Ru -4.34 0.13 8.74; Ru 7.20 0.23 6.64; Ru -3.70 -2.47 8.74; Al -2.80 2.07 -9.21; Al 2.97 2.09 -9.23; Ru -7.48 -0.60 6.63; Sc -2.84 -2.92 -9.20; Sc 2.98 -2.89 -9.20; Al -4.24 -0.39 -9.17; Al 4.40 -0.41 -9.21; Ru 5.70 -0.06 8.78; Al -1.27 1.35 10.84; Al 1.62 1.45 10.85; Sc -0.03 -1.12 11.04; Ru -6.96 0.83 8.68; Al -2.86 -1.18 10.84; Al 2.88 -1.09 10.85; Al 1.45 -3.49 10.99; Al -7.15 -0.38 -9.17; Al 0.26 3.88 10.99; Al -1.43 -3.77 10.99; Al -4.25 1.46 10.84; Al 7.33 -0.41 -9.18; Al 4.45 1.27 10.85; Sc -5.62 -1.02 11.04; Sc 5.93 -1.24 11.04"}, "notes_on_the_results": {"doubts": ["In its lowest form at the interface the two sides have sheared by 0.4 Å, which one atom couldn't do to a wide interface, so its energy depends on the cell's coverage."]}, "run_times": ["relaxations with the learned potential PET-MAD, which propose the guest's sites, 3 runs (108 to 124 atoms): 122 to 305 s each on 16 vCPUs (AMD EPYC).", "r²SCAN relaxation in our DFT code, 15 runs (108 to 124 atoms): 72 to 800 s each on 8 vCPUs (AMD EPYC, Intel Xeon).", "r²SCAN single point, with a search for lower electronic states, in our DFT code, 2 runs (108 atoms): 221 to 304 s each on 8 vCPUs (AMD EPYC).", "PBEsol stresses of the perfect crystal, for its lattice, in our DFT code (4 atoms): 5 s on 16 vCPUs (AMD EPYC).", "PBEsol single point, with a search for lower electronic states, in our DFT code, 2 runs (108 atoms): 77 to 154 s each on 8 vCPUs (AMD EPYC, Intel Xeon).", "RPBE stresses of the perfect crystal, for its lattice, in our DFT code (4 atoms): 5 s on 16 vCPUs (AMD EPYC).", "RPBE single point, with a search for lower electronic states, in our DFT code, 2 runs (108 atoms): 81 to 138 s each on 8 vCPUs (AMD EPYC).", "r²SCAN single point, with a search for lower electronic states, in our DFT code, 8 runs (124 atoms): 378 to 1,066 s each on 16 vCPUs (AMD EPYC, Intel Xeon).", "PBEsol single point, with a search for lower electronic states, in our DFT code, 3 runs (124 atoms): 239 to 311 s each on 16 vCPUs (AMD EPYC, Intel Xeon).", "PBEsol single point, with a search for lower electronic states, in our DFT code, 2 runs (124 atoms): 15 to 23 s each on one H200.", "RPBE single point, with a search for lower electronic states, in our DFT code, 3 runs (124 atoms): 175 to 490 s each on 16 vCPUs (AMD EPYC, Intel Xeon).", "RPBE single point, with a search for lower electronic states, in our DFT code, 2 runs (124 atoms): 20 to 23 s each on one H200.", "r²SCAN single point, with a search for lower electronic states, in our DFT code (124 atoms): 45 s on one H200."]}